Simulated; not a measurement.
{"formula": "C7H9FO2", "space_group": "C2/c", "property": "electric field gradients and quadrupole couplings", "method": {"name": "r²SCAN+rVV10", "program": "dft", "known_error": "In our tests on 74 crystals, 83 quadrupole couplings of various elements lay typically 10% from the measured ones, and within 25% four times in five, though small ones can be far off."}, "notes": ["The gradients are for atoms at rest. Vzz is the tensor's principal value of largest size. A coupling is the size of eQVzz/h, for the isotope's tabulated quadrupole moment Q (Stone, IAEA, INDC(NDS)-0833, 2021). A site's number counts its element's sites in the structure's order.", "Our tests had no ²H. Where water or a CH₃, NH₃ or NH₄ group turns, a measured coupling is an average, and can be far smaller.", "The remaining notes are on the crystal's structure and ground state.", "In a crystal of molecules, the gap in r²SCAN+rVV10 was typically 35 to 45% narrower than by G₀W₀ in our tests."], "caution": "Some of these results are doubtful; see the notes after them.", "values": {"sites": {"C1": {"Vzz_1e21_V_per_m2": 2.74, "asymmetry": 0.4}, "C2": {"Vzz_1e21_V_per_m2": 4.95, "asymmetry": 0.04}, "C3": {"Vzz_1e21_V_per_m2": 4.09, "asymmetry": 0.25}, "C4": {"Vzz_1e21_V_per_m2": 3.35, "asymmetry": 0.37}, "C5": {"Vzz_1e21_V_per_m2": -3.47, "asymmetry": 0.86}, "C6": {"Vzz_1e21_V_per_m2": 1.98, "asymmetry": 0.83}, "C7": {"Vzz_1e21_V_per_m2": 5.78, "asymmetry": 0.07}, "H1": {"Vzz_1e21_V_per_m2": 2.67, "asymmetry": 0.1, "isotope": "2H", "quadrupole_coupling_size_MHz": 0.185, "highest_NQR_line_MHz": 0.143}, "H2": {"Vzz_1e21_V_per_m2": 2.77, "asymmetry": 0.05, "isotope": "2H", "quadrupole_coupling_size_MHz": 0.191, "highest_NQR_line_MHz": 0.146}, "H3": {"Vzz_1e21_V_per_m2": 2.72, "asymmetry": 0.05, "isotope": "2H", "quadrupole_coupling_size_MHz": 0.188, "highest_NQR_line_MHz": 0.144}, "H4": {"Vzz_1e21_V_per_m2": 2.62, "asymmetry": 0.08, "isotope": "2H", "quadrupole_coupling_size_MHz": 0.181, "highest_NQR_line_MHz": 0.139}, "H5": {"Vzz_1e21_V_per_m2": 2.74, "asymmetry": 0.1, "isotope": "2H", "quadrupole_coupling_size_MHz": 0.189, "highest_NQR_line_MHz": 0.147}, "H6": {"Vzz_1e21_V_per_m2": 2.76, "asymmetry": 0.03, "isotope": "2H", "quadrupole_coupling_size_MHz": 0.191, "highest_NQR_line_MHz": 0.144}, "H7": {"Vzz_1e21_V_per_m2": 2.74, "asymmetry": 0.09, "isotope": "2H", "quadrupole_coupling_size_MHz": 0.189, "highest_NQR_line_MHz": 0.146}, "H8": {"Vzz_1e21_V_per_m2": 2.79, "asymmetry": 0.06, "isotope": "2H", "quadrupole_coupling_size_MHz": 0.193, "highest_NQR_line_MHz": 0.148}, "H9": {"Vzz_1e21_V_per_m2": 2.59, "asymmetry": 0.09, "isotope": "2H", "quadrupole_coupling_size_MHz": 0.179, "highest_NQR_line_MHz": 0.138}, "O1": {"Vzz_1e21_V_per_m2": 15.4, "asymmetry": 0.38, "Vzz_axis": "at 34° to its shortest bond (to C)", "isotope": "17O", "quadrupole_coupling_size_MHz": 9.5, "highest_NQR_line_MHz": 2.78}, "O2": {"Vzz_1e21_V_per_m2": -14.0, "asymmetry": 0.17, "Vzz_axis": "at 89° to its shortest bond (to C)", "isotope": "17O", "quadrupole_coupling_size_MHz": 8.67, "highest_NQR_line_MHz": 2.59}, "F": {"Vzz_1e21_V_per_m2": 28.3, "asymmetry": 0.01}}}, "structure": {"cell": {"a": 8.381, "b": 7.9, "c": 20.046, "beta": 90.77}, "sites": [["C", "8f", 0.0731, 0.1755, 0.3436], ["C", "8f", 0.0754, 0.2217, 0.5286], ["C", "8f", 0.0856, 0.1368, 0.135], ["C", "8f", 0.1595, 0.0627, 0.3093], ["C", "8f", 0.1588, 0.3069, 0.9173], ["C", "8f", 0.1806, 0.2442, 0.1016], ["C", "8f", 0.1776, 0.409, 0.7153], ["H", "8f", 0.0753, 0.3318, 0.4957], ["H", "8f", 0.1098, 0.0609, 0.7973], ["H", "8f", 0.1212, 0.2996, 0.3556], ["H", "8f", 0.0932, 0.4992, 0.693], ["H", "8f", 0.1156, 0.1095, 0.5023], ["H", "8f", 0.1318, 0.0117, 0.1469], ["H", "8f", 0.1507, 0.2463, 0.5722], ["H", "8f", 0.1407, 0.3699, 0.0873], ["H", "8f", 0.1732, 0.4216, 0.7698], ["O", "8f", 0.0845, 0.1835, 0.9509], ["O", "8f", 0.0958, 0.443, 0.9047], ["F", "8f", 0.1226, 0.2465, 0.6992]], "relaxed_in": "r²SCAN+rVV10", "starting_structure": "a measured one from the Crystallography Open Database"}, "ground_state": {"method": "r²SCAN+rVV10", "program": "dft", "energy_above_hull_meV_per_atom": 242, "magnetic_order": "none"}, "notes_on_the_results": {"notes": ["By Löwdin's projections, O1's p orbital along the axis of Vzz holds 1.27 electrons, and the two across it 1.71 each on average; O2's p orbital along the axis of Vzz holds 1.82 electrons, and the two across it 1.49 each on average. These counts move charge from anions to cations, so they compare only between sites with like neighbours, and to about 0.03 electron. In our tests such counts followed large changes of a gradient, but not always those of about 10%.", "Where the asymmetry is near 1, Vzz's sign and axis say little.", "The remaining notes are on the crystal's structure and ground state.", "Its volume ends 8% smaller than in the measured structure from which it began. The calculation leaves out thermal and zero-point expansion."]}, "run_times": {"this_property": ["r²SCAN+rVV10 single point with electric field gradients (76 atoms, 64 k-points): 17 s on 16 vCPUs (AMD EPYC).", "r²SCAN+rVV10 single point (76 atoms, 64 k-points): 24 s on 16 vCPUs (AMD EPYC).", "Together these used 11 vCPU-minutes."]}}